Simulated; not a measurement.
{"formula": "Mg3SbN", "space_group": "Pm-3m", "property": "electric field gradients and quadrupole couplings", "method": {"name": "r²SCAN", "program": "dft", "known_error": "In our tests on 74 crystals, 83 quadrupole couplings of various elements lay typically 10% from the measured ones, and within 25% four times in five, though small ones can be far off."}, "notes": ["The gradients are for atoms at rest. Vzz is the tensor's principal value of largest size. A coupling is the size of eQVzz/h, for the isotope's tabulated quadrupole moment Q (Stone, IAEA, INDC(NDS)-0833, 2021).", "Spin–orbit coupling is left out, which can move the gradients at and beside Sb. In our tests it moved some heavy elements' by next to nothing, and Bi's in Bi₂Se₃ by over half.", "The remaining notes are on the crystal's structure and ground state.", "The gap in r²SCAN is typically 20 to 30% too narrow, by our tests.", "With spin–orbit coupling a gap in r²SCAN is usually too narrow, so it needn't be nearer the real one than the gap without."], "values": {"sites": {"Mg": {"Vzz_1e21_V_per_m2": -3.87, "asymmetry": 0.0, "Vzz_axis": "along ⟨100⟩ (towards a neighbouring N)", "isotope": "25Mg", "quadrupole_coupling_size_MHz": 18.6, "highest_NQR_line_MHz": 5.58}, "Sb": {"Vzz_1e21_V_per_m2": 0.0}, "N": {"Vzz_1e21_V_per_m2": 0.0}}}, "structure": {"cell": {"a": 4.344}, "sites": [["Mg", "3c", 0, 0.5, 0.5], ["Sb", "1a", 0, 0, 0], ["N", "1b", 0.5, 0.5, 0.5]], "relaxed_in": "r²SCAN", "starting_structure": "a calculated one from the Materials Project"}, "ground_state": {"method": "r²SCAN", "program": "dft", "energy_above_hull_meV_per_atom": 0, "magnetic_order": "none"}, "notes_on_the_results": {"notes": ["Among the atoms of Mg, Vzz lies along 3 different directions."]}, "run_times": {"this_property": ["r²SCAN single point with electric field gradients (5 atoms, 500 k-points): 4 s on 4 vCPUs (AMD EPYC)."]}}